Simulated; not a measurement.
{"formula": "CaSiF6", "space_group": "R-3", "property": "spin–orbit splittings at the band edges", "method": {"name": "r²SCAN with spin–orbit coupling", "program": "dft", "known_error": "In our tests on 11 semiconductors with no atom heavier than tellurium, r²SCAN's split-off energies were typically 5% under the measured ones (in Carrier and Wei, arXiv:cond-mat/0403409), while its gaps are usually too narrow, and its spin splittings have had only one test against measurement (Sakano et al., arXiv:1205.3005)."}, "notes": ["The bands, and so the gap, were made self-consistent with spin–orbit coupling, with no atom moved.", "The crystal has an inversion, which with time reversal keeps every level twofold, so no band's spins are split.", "Coordinates of k are in the reciprocal axes of the conventional cell.", "The remaining notes are on the crystal's structure and ground state.", "The gap of a halide in r²SCAN is typically 25 to 35% too narrow, by our tests."], "values": {"r²SCAN_gap_without_the_coupling_eV": 8.74, "r²SCAN_gap_with_the_coupling_eV": 8.73, "valence_top_at": "zone-boundary point k = (0.5, 0, 0.5)", "conduction_bottom_at": "Γ", "valence_spin_splitting_meV": 0, "valence_spin_splitting_coefficient_α_eV_Å": 0, "conduction_spin_splitting_meV": 0, "conduction_spin_splitting_coefficient_α_eV_Å": 0}, "structure": {"cell": {"a": 5.217, "c": 13.742}, "sites": [["Ca", "3a", 0, 0, 0], ["Si", "3b", 0, 0, 0.5], ["F", "18f", 0.0322, 0.2793, 0.5712]], "relaxed_in": "r²SCAN", "starting_structure": "a guess, made by putting other elements into another crystal's structure, and relaxing or resizing it with learned potentials"}, "ground_state": {"method": "r²SCAN", "program": "dft", "energy_above_hull_meV_per_atom": 0, "magnetic_order": "none"}, "notes_on_the_results": {"notes": ["Without the coupling, the valence edge at the zone-boundary point k = (0.5, 0, 0.5) has three levels within 56 meV. With it, the second pair of levels there lies 35 meV lower than the first, and the third 68 meV lower. The closest fit to one threefold level has a split-off energy of 33 meV. That doesn't count as a value, since unrelated levels can fit so small an energy by chance.", "Without the coupling, the conduction edge isn't a threefold level that lies clear of the other bands, so it gets no split-off energy."]}, "run_times": {"this_property": ["r²SCAN+SOC single point with band energies (8 atoms, 98 k-points, with a search for the band edges over many further k-points): 7 s on 16 vCPUs (AMD EPYC)."]}}